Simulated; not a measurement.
{"formula": "Sr2GdPaO6", "space_group": "Fm-3m", "property": "band gap", "method": {"name": "HSE06, without phonons or spin–orbit coupling, but for the values that name the coupling", "program": "dft", "known_error": "In our three tests on gaps that end in an empty f level, HSE06 without spin–orbit coupling lay 0 to 1.1 eV above the measured optical gap."}, "notes": ["Whether the gap is direct is judged in the zone of the magnetic cell, which is twice as large as the crystal's primitive cell and folds its bands.", "That is with the moments along c, and is only an estimate, since a magnet's band edges may be other states in the two methods.", "The remaining notes are on the crystal's structure and ground state.", "Few compounds of Pa have been made, so a missing competing phase is likelier than usual.", "r²SCAN can choose the wrong magnetic order, or give one to a crystal that really has none."], "caution": "The crystal's structure or ground state is in some doubt; see the notes after the results.", "values": {"band_gap_eV": 4.39, "gap_type": "indirect", "least_direct_gap_eV": 4.47, "band_gap_with_spin_orbit_eV": 4.11}, "structure": {"cell": {"a": 8.777}, "sites": [["Sr", "8c", 0.25, 0.25, 0.25], ["Gd", "4a", 0, 0, 0], ["Pa", "4b", 0.5, 0.5, 0.5], ["O", "24e", 0.2548, 0, 0]], "relaxed_in": "r²SCAN", "starting_structure": "a guess, made by putting other elements into a known structure and scaling its cell"}, "ground_state": {"method": "r²SCAN", "program": "dft", "energy_above_hull_meV_per_atom": 157, "band_gap_eV": 3.42, "band_gap_with_spin_orbit_eV": 3.14, "magnetic_order": "antiferromagnetic", "kind_of_order_is_decided_in_this_method": false}, "notes_on_the_results": {"notes": ["The gap with spin–orbit coupling is HSE06's, less the 0.28 eV that the coupling takes from the gap in r²SCAN on this structure.", "The remaining notes are on the crystal's structure and ground state.", "The magnetic order is undecided, since the lowest states are too close to rank with confidence.", "The gap depends on the order: in r²SCAN and on the same k-points, another state, with a net moment of 7.0 μB per formula unit, has a gap that is 0.07 eV narrower."]}, "run_times": {"this_property": ["HSE06 single point with band energies (20 atoms, 3×3×3 k-mesh, bands at 7 k-points, spin-polarised): 5.2 min on 16 vCPUs (Intel Xeon)."]}}